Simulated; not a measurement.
{"material": "amorphous SiO₂/largely crystalline HfO₂ with an oxide layer of 75% Ac and 25% Pm", "family": "dipole layers between amorphous silica and largely crystalline hafnia", "design": {"dopant": "Ac", "codopant": "Pm", "share": 25}, "added_cations_1e14_per_cm2": {"Ac": 5.44, "Pm": 1.81}, "method": "Learned potentials made this structure. NEP89 quenched the two films, and PET-MAD relaxed them, and then, with every mass set to 25 u, melted the middle of the stack at 5000 K, held it at 3200 K for 4.5 ps, cooled it to 1400 K in 9 ps and then to 100 K, and relaxed it. r²SCAN in our DFT code at 500 eV (PAW, Γ point, dipole correction) then relaxed it for up to 12 steps, towards 0.12 eV/Å. Atoms tagged 0 stayed where the potentials put them, and those tagged 2 moved as one body. The undoped stacks' and crystalline oxides' values were calculated beforehand in our DFT code, with the same PAW files. A threshold shift is the vacuum step of a blank, which is the same stack with a layer of HfO₂, less this stack's. The learned potential is poor for open 4f shells, so it melted La in place of Pm, and only the DFT relaxation tells the two apart. There Pm is trivalent, with its 4f electrons held in the core, so their levels are left out of the gap.", "check_against_measurements": "This method missed its check: for six elements, differences between mean shifts were 0.32 V off, where 0.25 was allowed and predicting no change gives 0.44. That supports a large change's direction, and not its size. The other quantities are unchecked. No measured shift was compared for Ac. No measured shift was compared for Pm.", "limits": "There is no silicon channel, gate metal or fixed charge, and the layer was put at the interface by hand. The potentials have no explicit long-range electrostatics. PET-MAD's energies favour large dipoles more than r²SCAN's do, so it probably exaggerates differences between layers. The slab's free faces can set its gap. The melt's height is fixed by an assumed volume for each oxide, which the added thickness mostly repeats.", "note": "This is one small glass. Its step scatters from glass to glass by 0.6 to 1.2 V, depending on the layer, so only the mean of many is a prediction. A state's shares are as our DFT code divides it among the atoms, and another division would give other shares.", "caution": "Some of these results are doubtful; see the notes after them.", "zero_of_the_shifts": "The blank only adds HfO₂ to HfO₂, which should shift nothing, yet its vacuum step lies 0.26 ± 0.05 V from that of the stack with no layer, for an unknown cause. So the zero of these shifts is unsure by about that much, and those from the blank were mostly more negative than the measured ones.", "threshold_shift_of_all_cells_V": {"mean": -0.536, "standard_error": 0.059, "cells": 127, "mean_from_the_stack_with_no_layer": -0.267}, "r2SCAN": {"vacuum_step_hafnia_less_silica_eV": -0.352, "slab_gap_eV": 4.141, "highest_filled_state_shares": {"Si": 0.0, "O": 0.96, "Hf": 0.04, "Ac": 0.0, "Pm": 0.0}, "lowest_empty_state_shares": {"Si": 0.1, "O": 0.65, "Hf": 0.14, "Ac": 0.07, "Pm": 0.04}, "threshold_shift_V": -1.249, "largest_force_left_eV_per_angstrom": 0.073, "dopants": {"Ac": {"effective_coordination_number": 6.01, "oxygen_bond_angstrom": 2.57, "share_of_its_oxygens_on_Si": 0.34, "share_of_its_oxygens_on_Hf": 0.72}, "Pm": {"effective_coordination_number": 5.66, "oxygen_bond_angstrom": 2.402, "share_of_its_oxygens_on_Si": 0.08, "share_of_its_oxygens_on_Hf": 1.0}}, "Si_O_Si_bridges": 42, "oxygens_on_one_Si": 12, "O_O_bonds": 0}, "structure_from_the_learned_potentials": {"cell_angstrom": [10.5, 10.5, 30.0], "elements": "Si Si Si Si O Si O O O O O O O O Si O Si O O O O Si Si O Si O Si Si O Si O Si O O Si O O Si Si O Si O O O Si O Si O O O O O O O O Si O O O Si O O O O O O Si O O O Si O O O O Hf Hf Hf O O Hf O Hf O Hf O O Hf O O Hf Hf O O Hf Hf O O Hf Hf O O O O Hf O O Hf O Hf O O Hf O O O O O O O Hf O O O O Hf Hf O O O O O Hf Hf O O O O O O O O Hf Hf O O Ac O O Pm Pm O O O O Ac O Ac Ac O Ac Ac O O", "tags": "10110101010010101001100110010000001010010001110011011111001011010101111012222222211112211112212111111122111221212121221211121121221112221212222211111111111111111111", "positions_angstrom": [[8.026, 7.097, 13.51], [0.029, 0.477, 6.392], [4.708, 1.264, 11.209], [2.164, 2.206, 10.133], [0.359, 4.674, 5.753], [10.048, 3.442, 10.927], [9.82, 3.483, 7.775], [8.91, 10.444, 12.964], [0.684, 6.24, 7.962], [8.564, 7.928, 12.199], [0.181, 1.954, 5.74], [3.672, 9.9, 8.044], [8.552, 5.528, 13.562], [10.15, 7.222, 5.764], [4.503, 3.82, 9.686], [7.643, 7.976, 5.842], [10.393, 6.006, 9.352], [6.54, 6.491, 7.64], [8.519, 3.264, 5.472], [4.942, 10.352, 10.379], [3.751, 6.602, 12.823], [5.299, 6.483, 8.652], [2.772, 0.63, 7.442], [6.782, 8.606, 17.257], [9.22, 9.399, 11.815], [7.267, 3.893, 7.694], [9.726, 9.904, 8.913], [5.072, 6.06, 13.639], [4.418, 3.445, 8.143], [9.18, 8.419, 6.268], [9.658, 9.838, 5.592], [4.358, 3.107, 6.573], [4.987, 6.878, 5.561], [2.139, 1.494, 8.671], [5.343, 3.451, 16.871], [1.559, 10.446, 6.6], [6.38, 7.064, 13.506], [0.732, 6.16, 6.332], [6.57, 6.749, 6.051], [5.087, 7.959, 9.333], [3.713, 6.039, 6.224], [9.44, 8.628, 7.887], [3.912, 6.239, 7.828], [5.293, 2.62, 10.497], [4.106, 9.244, 9.5], [0.772, 9.738, 9.362], [8.556, 4.02, 8.649], [9.779, 0.637, 7.836], [5.236, 1.102, 12.715], [9.293, 3.507, 15.088], [2.232, 6.563, 5.831], [0.649, 2.277, 10.692], [5.268, 5.269, 9.781], [8.58, 7.762, 14.866], [8.662, 3.219, 10.069], [9.773, 4.432, 13.822], [7.074, 5.351, 5.401], [8.817, 5.601, 8.972], [0.269, 4.793, 10.385], [9.993, 3.36, 6.163], [0.729, 5.118, 13.848], [3.05, 1.319, 11.198], [3.708, 4.437, 5.876], [0.401, 7.279, 10.228], [3.584, 1.677, 6.484], [3.725, 3.859, 16.855], [7.146, 3.866, 6.069], [2.934, 3.662, 10.153], [2.819, 8.755, 10.488], [8.832, 9.842, 10.266], [1.179, 8.673, 10.491], [5.812, 2.971, 5.839], [10.066, 8.555, 17.191], [0.757, 6.597, 24.546], [7.761, 6.597, 24.539], [4.26, 10.478, 23.068], [6.009, 2.643, 24.169], [7.76, 10.48, 23.07], [6.01, 4.113, 22.776], [9.512, 6.642, 22.583], [9.509, 2.642, 24.176], [7.57, 10.375, 20.877], [2.28, 6.328, 14.289], [7.265, 2.777, 20.64], [6.346, 0.055, 16.76], [6.011, 6.641, 22.583], [9.51, 4.114, 22.785], [2.568, 2.493, 20.634], [2.189, 0.326, 14.567], [4.432, 5.46, 20.958], [2.631, 9.681, 19.984], [7.76, 5.228, 23.066], [7.756, 3.79, 24.596], [2.494, 4.233, 19.534], [0.76, 5.23, 23.072], [9.569, 5.89, 20.199], [4.624, 2.823, 20.654], [4.297, 0.051, 20.97], [2.665, 6.311, 20.407], [9.603, 2.182, 16.894], [6.41, 4.304, 16.005], [0.258, 0.749, 16.478], [2.506, 1.394, 22.586], [2.509, 9.366, 22.785], [9.306, 2.56, 20.47], [9.192, 4.154, 19.321], [4.35, 6.361, 15.131], [0.758, 10.48, 23.072], [6.012, 1.39, 22.586], [5.992, 4.397, 20.067], [2.506, 6.645, 22.588], [0.92, 10.36, 20.922], [4.26, 5.229, 23.067], [7.616, 5.473, 20.955], [4.261, 6.595, 24.542], [5.808, 0.381, 18.589], [9.509, 9.365, 22.78], [4.26, 3.788, 24.594], [0.877, 3.175, 17.101], [6.01, 9.363, 22.779], [5.928, 1.242, 20.411], [3.842, 8.046, 20.274], [5.872, 3.321, 18.381], [0.759, 1.348, 24.547], [0.156, 5.973, 18.297], [2.015, 4.672, 17.655], [2.51, 2.642, 24.172], [0.665, 2.798, 20.958], [7.758, 9.039, 24.596], [0.756, 9.04, 24.597], [1.789, 6.283, 16.244], [0.411, 9.19, 11.858], [1.215, 7.669, 17.768], [2.508, 7.893, 24.173], [4.26, 9.037, 24.596], [0.76, 3.79, 24.599], [6.062, 6.14, 18.719], [7.76, 1.348, 24.546], [2.635, 9.23, 17.879], [4.259, 1.346, 24.541], [2.51, 4.115, 22.783], [9.509, 1.394, 22.589], [6.01, 7.891, 24.169], [9.509, 7.892, 24.169], [2.583, 1.14, 19.192], [1.204, 8.031, 19.775], [2.727, 1.152, 16.713], [9.324, 1.44, 18.812], [4.773, 9.749, 15.751], [9.602, 9.665, 19.708], [4.619, 7.533, 17.152], [9.619, 3.465, 12.492], [5.47, 4.55, 13.34], [1.769, 8.147, 14.192], [5.296, 1.945, 16.124], [6.261, 7.863, 20.509], [8.633, 7.544, 19.492], [8.26, 6.714, 17.103], [6.804, 2.814, 14.093], [0.834, 5.585, 21.029], [10.363, 9.664, 14.782], [3.725, 9.605, 13.533], [2.948, 6.449, 18.398], [7.967, 1.093, 16.077]]}, "structure_after_r2SCAN": {"cell_angstrom": [10.5, 10.5, 30.0], "elements": "Si Si Si Si O Si O O O O O O O O Si O Si O O O O Si Si O Si O Si Si O Si O Si O O Si O O Si Si O Si O O O Si O Si O O O O O O O O Si O O O Si O O O O O O Si O O O Si O O O O Hf Hf Hf O O Hf O Hf O Hf O O Hf O O Hf Hf O O Hf Hf O O Hf Hf O O O O Hf O O Hf O Hf O O Hf O O O O O O O Hf O O O O Hf Hf O O O O O Hf Hf O O O O O O O O Hf Hf O O Ac O O Pm Pm O O O O Ac O Ac Ac O Ac Ac O O", "tags": "10110101010010101001100110010000001010010001110011011111001011010101111012222222211112211112212111111122111221212121221211121121221112221212222211111111111111111111", "positions_angstrom": [[8.258, 7.149, 13.361], [0.029, 0.477, 6.392], [4.768, 1.265, 11.183], [2.211, 2.207, 10.135], [0.359, 4.674, 5.753], [10.079, 3.395, 10.874], [9.82, 3.483, 7.775], [8.915, 10.58, 12.901], [0.684, 6.24, 7.962], [8.593, 8.043, 12.032], [0.181, 1.954, 5.74], [3.672, 9.9, 8.044], [8.888, 5.638, 13.302], [10.15, 7.222, 5.764], [4.523, 3.822, 9.687], [7.643, 7.976, 5.842], [10.399, 6.004, 9.36], [6.54, 6.491, 7.64], [8.519, 3.264, 5.472], [4.957, 10.327, 10.361], [4.088, 6.466, 12.608], [5.299, 6.483, 8.652], [2.772, 0.63, 7.442], [7.178, 8.635, 17.165], [9.201, 9.536, 11.757], [7.267, 3.893, 7.694], [9.726, 9.904, 8.913], [5.358, 5.987, 13.535], [4.418, 3.445, 8.143], [9.18, 8.419, 6.268], [9.658, 9.838, 5.592], [4.358, 3.107, 6.573], [4.987, 6.878, 5.561], [2.139, 1.494, 8.671], [5.783, 3.457, 16.67], [1.559, 10.446, 6.6], [6.626, 7.038, 13.387], [0.732, 6.16, 6.332], [6.57, 6.749, 6.051], [5.096, 7.962, 9.314], [3.713, 6.039, 6.224], [9.44, 8.628, 7.887], [3.912, 6.239, 7.828], [5.331, 2.613, 10.44], [4.106, 9.238, 9.49], [0.776, 9.688, 9.307], [8.556, 4.02, 8.649], [9.779, 0.637, 7.836], [5.406, 1.064, 12.624], [9.601, 3.699, 14.998], [2.232, 6.563, 5.831], [0.684, 2.242, 10.653], [5.295, 5.266, 9.761], [8.858, 7.826, 14.685], [8.672, 3.187, 10.044], [10.022, 4.495, 13.651], [7.074, 5.351, 5.401], [8.817, 5.601, 8.972], [0.282, 4.754, 10.331], [9.993, 3.36, 6.163], [1.024, 5.027, 13.516], [3.116, 1.335, 11.172], [3.708, 4.437, 5.876], [0.42, 7.262, 10.247], [3.584, 1.677, 6.484], [4.17, 3.883, 16.602], [7.146, 3.866, 6.069], [2.954, 3.678, 10.148], [2.824, 8.737, 10.452], [8.801, 9.971, 10.215], [1.182, 8.676, 10.486], [5.812, 2.971, 5.839], [10.504, 8.777, 16.975], [1.249, 6.784, 24.185], [8.252, 6.784, 24.178], [4.752, 10.665, 22.707], [6.501, 2.83, 23.808], [8.252, 10.667, 22.709], [6.501, 4.3, 22.415], [10.004, 6.829, 22.222], [10.001, 2.829, 23.814], [8.113, 10.577, 20.515], [2.537, 6.27, 13.984], [7.757, 2.941, 20.343], [6.8, 0.055, 16.533], [6.503, 6.828, 22.222], [10.002, 4.3, 22.424], [3.021, 2.65, 20.281], [2.634, 0.08, 14.319], [4.907, 5.658, 20.616], [3.114, 9.846, 19.592], [8.252, 5.415, 22.705], [8.248, 3.977, 24.235], [2.973, 4.407, 19.217], [1.252, 5.417, 22.71], [10.045, 5.998, 19.879], [5.06, 3.002, 20.424], [4.78, 0.201, 20.623], [3.147, 6.466, 20.027], [10.024, 2.288, 16.636], [6.859, 4.324, 15.849], [0.692, 0.952, 16.023], [2.998, 1.58, 22.225], [3.0, 9.553, 22.424], [9.777, 2.627, 20.134], [9.643, 4.239, 18.997], [4.613, 6.485, 14.962], [1.25, 10.667, 22.711], [6.503, 1.577, 22.225], [6.462, 4.569, 19.781], [2.998, 6.831, 22.227], [1.398, 10.526, 20.559], [4.752, 5.416, 22.706], [8.088, 5.623, 20.615], [4.753, 6.782, 24.18], [6.236, 0.412, 18.33], [10.0, 9.552, 22.419], [4.752, 3.975, 24.233], [1.293, 3.289, 16.863], [6.502, 9.549, 22.418], [6.38, 1.463, 20.036], [4.344, 8.199, 19.755], [6.276, 3.268, 18.204], [1.251, 1.535, 24.186], [0.544, 6.139, 18.023], [2.479, 4.753, 17.319], [3.001, 2.829, 23.811], [1.129, 2.982, 20.62], [8.25, 9.226, 24.235], [1.248, 9.227, 24.236], [2.034, 6.314, 15.916], [0.386, 9.303, 11.775], [1.628, 7.785, 17.435], [3.0, 8.079, 23.812], [4.752, 9.224, 24.234], [1.252, 3.977, 24.238], [6.518, 6.178, 18.374], [8.252, 1.534, 24.184], [3.087, 9.333, 17.498], [4.751, 1.533, 24.18], [3.002, 4.302, 22.422], [10.001, 1.58, 22.228], [6.502, 8.078, 23.808], [10.0, 8.078, 23.808], [3.079, 1.295, 18.828], [1.68, 8.207, 19.431], [3.165, 1.217, 16.316], [9.84, 1.458, 18.515], [5.268, 9.688, 15.535], [10.106, 9.755, 19.37], [5.034, 7.69, 16.937], [9.679, 3.404, 12.441], [5.757, 4.476, 13.279], [1.992, 8.031, 13.693], [5.729, 1.952, 15.919], [6.762, 8.123, 20.112], [9.119, 7.692, 19.255], [8.628, 6.678, 16.892], [7.187, 2.7, 13.907], [1.328, 5.766, 20.683], [10.753, 9.72, 14.513], [4.212, 9.332, 13.338], [3.345, 6.572, 18.003], [8.383, 1.155, 15.869]]}, "notes_on_the_results": {"known_limit": "Where our DFT code holds a lanthanide's 4f shell in the core, it uses pslibrary's PAW files with an added f projector. That projector was set by agreement with VASP, so a repeat in VASP isn't wholly independent. "}, "run_times": ["melt and quench of 2 cells with the learned potential PET-MAD, 64 runs (164 atoms): 2,032 to 6,404 s each on 4 vCPUs (AMD EPYC, Intel Xeon).", "r²SCAN relaxation in our DFT code, 127 runs (164 atoms): 385 to 2,608 s each on 16 vCPUs (AMD EPYC, Intel Xeon).", "HSE06 single point in our DFT code, 4 runs (164 atoms): 927 to 1,540 s each on 16 vCPUs (AMD EPYC)."]}